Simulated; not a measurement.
{"formula": "Rb3TlCe3Se8", "space_group": "R-3m", "property": "magnetic ground state among collinear orders", "method": {"name": "r²SCAN+rVV10", "program": "dft", "known_error": "On compounds of Ce, Yb and the actinides in our tests, it told rightly whether a magnet has a net moment or is an antiferromagnet in 29 of 41, and gave moments to 30 of 43 that have no magnetic order. Its competing phases and elements may have used any of our builds. Put on one zero, their energies agreed within 0.13 meV per atom in nine of ten, but about one magnetic run in fifty ended in another state."}, "notes": ["The moments are spins alone, and a site's is that within a sphere whose radius is about 0.4 of its atom's shortest bond.", "The values with spin–orbit coupling rest on a further run, with no atom moved and the spins started along c. All the others leave it out. A small change in Ce's spin doesn't show that the coupling matters little.", "The polarisation is averaged over about 0.1 eV.", "r²SCAN leaves the 4f electron of trivalent Ce at the Fermi level, which can make an insulator a metal. A partly filled 4f shell has several states in r²SCAN, and a calculation can end in one that is up to 0.1 eV per atom above the lowest.", "r²SCAN+rVV10 can give a metal moments that are too large, or that the real one lacks, and can choose the wrong order.", "The moment on Ce is the spin alone, without the orbital moment, which opposes the spin and is usually larger."], "caution": "Some of these results are doubtful; see the notes after them.", "structure": {"cell": {"a": 8.519, "c": 23.939}, "sites": [["Rb", "9d", 0.5, 0, 0.5], ["Tl", "3a", 0, 0, 0], ["Ce", "9e", 0.5, 0, 0], ["Se", "6c", 0, 0, 0.2664], ["Se", "18h", 0.1645, 0.8355, 0.6004]], "relaxed_in": "r²SCAN+rVV10", "starting_structure": "a calculated one from the Alexandria database"}, "values": {"magnetic_order": "ferromagnetic", "kind_of_order_is_decided_in_this_method": false, "net_moment_μB_per_formula_unit": 1.73, "magnetisation_T": 0.04, "site_moments_μB": {"Ce": 0.64}, "spin_polarisation_at_fermi_level_percent": 95, "with_spin_orbit": {"sizes_of_spin_moments_μB": {"Ce": 0.63}, "net_spin_moment_μB_per_formula_unit": 1.79}, "without_it_on_the_same_k_points": {"sizes_of_spin_moments_μB": {"Ce": 0.66}, "net_spin_moment_μB_per_formula_unit": 1.85}, "list_of_orders": [{"order": "spins opposed in none of the Ce–Ce pairs at 4.26 Å and all at 8.35 Å", "energy_meV_per_magnetic_atom": -0.4}, {"order": "parallel spins", "energy_meV_per_magnetic_atom": 0}, {"order": "spins opposed in 2/3 of the Ce–Ce pairs at 4.26 Å and 1/3 at 8.35 Å", "energy_meV_per_magnetic_atom": 1.6}, {"order": "spins opposed in 2/3 of the Ce–Ce pairs at 4.26 Å and 2/3 at 8.35 Å", "energy_meV_per_magnetic_atom": 2.1}]}, "ground_state": {"method": "r²SCAN+rVV10", "program": "dft", "energy_above_hull_meV_per_atom": 72}, "notes_on_the_results": {"notes": ["By their coarse meshes of k-points, the list's energies can be several meV off.", "The magnetic order is undecided, since the lowest states are too close to rank with confidence. One of them has opposed spins and no net moment, and the values are for another.", "This is the lowest state found from five collinear starts. The list's distances and energies, per Ce, are from rougher runs with fewer k-points, on the structure relaxed from parallel spins. With the full k-points, and relaxed only where that promised a gain, the best other state lies within 0.1 meV per Ce of it. The list leaves out the state without moments, which lies at +179."]}}